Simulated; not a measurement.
{"formula": "Fe22ZnC6", "space_group": "Fm-3m", "property": "magnetic ground state among collinear orders", "method": {"name": "r²SCAN", "program": "dft", "known_error": "On metals of V to Ni other than oxides and halides in our tests, it told rightly whether a magnet has a net moment or is an antiferromagnet in 82 of 96, made strong magnets' net moments 14% too large on average, and gave moments to 13 of 22 that have no magnetic order. Its competing phases and elements may have used any of our builds. Put on one zero, their energies agreed within 0.13 meV per atom in nine of ten, but about one magnetic run in fifty ended in another state."}, "notes": ["The moments are spins alone, and a site's is that within a sphere whose radius is about 0.4 of its atom's shortest bond.", "A label such as Fe1 counts that element's sites, in the structure's order.", "Moments that are too large can reverse the polarisation's sign, as they do in iron.", "r²SCAN puts the magnetic metals Cr, Fe and Co too low in energy beside many of their compounds, so one that has been made can seem unstable, most of all where that element is among its competing phases.", "In our tests r²SCAN made most magnetic metals' net moments too large, a few by over half. A weak moment can be several times too large, and even a large one may not be real."], "caution": "Some of these results are doubtful; see the notes after them.", "structure": {"cell": {"a": 10.527}, "sites": [["Fe", "8c", 0.25, 0.25, 0.25], ["Fe", "32f", 0.3838, 0.3838, 0.3838], ["Fe", "48h", 0, 0.1698, 0.1698], ["Zn", "4a", 0, 0, 0], ["C", "24e", 0.2791, 0, 0]], "relaxed_in": "r²SCAN", "starting_structure": "a calculated one from the Alexandria database"}, "values": {"magnetic_order": "ferromagnetic", "kind_of_order_is_decided_in_this_method": true, "net_moment_μB_per_formula_unit": 53.36, "magnetisation_T": 2.13, "site_moments_μB": {"Fe1": 3.1, "Fe2": 2.2, "Fe3": 2.62, "Zn": -0.1, "C": -0.2}, "spin_polarisation_at_fermi_level_percent": -56, "list_of_orders": [{"order": "parallel spins", "energy_meV_per_magnetic_atom": 0}, {"order": "spins opposed in none of the Fe3–Fe3 pairs at 2.39 Å, all of the Fe1–Fe2 pairs at 2.44 Å, none of the Fe2–Fe2 pairs at 2.45 Å and none of the Fe2–Fe3 pairs at 2.62 Å", "energy_meV_per_magnetic_atom": 140}, {"order": "spins opposed in none of the Fe3–Fe3 pairs at 2.39 Å, none of the Fe1–Fe2 pairs at 2.44 Å, none of the Fe2–Fe2 pairs at 2.45 Å and all of the Fe2–Fe3 pairs at 2.62 Å", "energy_meV_per_magnetic_atom": 193}, {"order": "spins opposed in all of the Fe3–Fe3 pairs at 2.39 Å, half of the Fe1–Fe2 pairs at 2.44 Å, 1/3 of the Fe2–Fe2 pairs at 2.45 Å and half of the Fe2–Fe3 pairs at 2.62 Å", "energy_meV_per_magnetic_atom": 264}]}, "ground_state": {"method": "r²SCAN", "program": "dft", "energy_above_hull_meV_per_atom": 103}, "notes_on_the_results": {"notes": ["By their coarse meshes of k-points, the list's energies can be several meV off.", "The polarisation is averaged over about 0.1 eV, and is negative since it favours the minority spin.", "This is the lowest state found from 16 collinear starts. The list's distances and energies, per Fe, are from rougher runs with fewer k-points, on the structure relaxed from parallel spins. With the two compared states relaxed and with the full k-points, the best other state lies 138 meV per Fe higher. The list leaves out further states, from +199 up."]}}